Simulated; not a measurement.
{"formula": "Ni4CuN", "space_group": "C2/c", "property": "orbital make-up of the electronic states", "method": {"name": "r²SCAN, with Löwdin's projections of the states", "program": "our DFT code", "known_error": "In our tests on 61 crystals, our DFT code and VASP agreed within 0.05 eV on a centre and 1 point on a share nine times in ten, but another choice of orbitals often changes a share by 10 to 60% of itself, and typically moves a centre by 0.1 eV, or by 0.3 for an early metal's d and 0.7 for a metal's p."}, "notes": ["Our DFT code projects the states on free atoms' orbitals, made orthogonal by Löwdin's method, and our own script averages over energy, so counts and shares are approximate.", "A shell's centre is the mean energy of the middle 80% of its filled states, over all its element's atoms, and its marks are the means around their 10% and 90% points. Its count includes its share of the bonds, so a formally empty shell has one too.", "What a shell has below the lowest energy that is counted, as in the 2s bands of N, O and F, is left out, so its count can be short.", "Energies are from the Fermi level, and states are counted down to −12 eV. A shell may have gaps between its marks, so its centre is a mean and needn't be a level. Weight in a distant band can pull a mark far out, and the centre too.", "Densities of states are of both spins, and are converged to about 5%, except beside narrow peaks and in dips. Those at the Fermi level are averaged over about 0.1 eV, so beside a steep edge they take in its tail.", "The rest of the states lies in shells that aren't named, such as most elements' outer s, or in no orbital, as between the atoms. Most metals' empty p shells aren't projected on, so their neighbours' counts and shares take in part of that weight."], "values": {"filled_shells": {"Ni 3d": {"electrons_per_atom": 8.8, "centre_eV": -2.02, "lower_mark_eV": -4.3, "upper_mark_eV": -0.6}, "Cu 3d": {"electrons_per_atom": 9.8, "centre_eV": -2.64, "lower_mark_eV": -3.9, "upper_mark_eV": -1.1}, "N 2p": {"electrons_per_atom": 4.2, "centre_eV": -7.52, "lower_mark_eV": -8.6, "upper_mark_eV": -3.9}}, "states_at_the_fermi_level_per_eV_per_atom": 0.56, "mean_states_per_eV_per_atom_in_ranges_from_the_fermi_level": {"−1.5 to 0 eV": 1.79, "−0.3 to 0 eV": 0.66, "0 to 0.3 eV": 0.6, "0 to 1.5 eV": 0.46}, "shares_at_the_fermi_level_percent": {"Ni 3d": 73, "N 2p": 8, "Cu 3d": 6, "the rest": 13}, "states_at_the_fermi_level_per_eV_per_atom_of_its_element": {"Ni 3d": 0.61, "Cu 3d": 0.2, "N 2p": 0.26}}, "structure": {"cell": {"a": 11.273, "b": 4.499, "c": 4.97, "beta": 106.05}, "sites": [["Ni", "8f", 0.0944, 0.0857, 0.9416], ["Ni", "8f", 0.1954, 0.4155, 0.6483], ["Cu", "4e", 0, 0.4031, 0.25], ["N", "4c", 0.25, 0.25, 0]], "relaxed_in": "r²SCAN", "starting_structure": "a calculated one from the Alexandria database"}, "ground_state": {"method": "r²SCAN", "program": "our DFT code", "energy_above_hull_meV_per_atom": 51, "magnetic_order": "none"}, "notes_on_the_results": {"notes": ["Within 1.5 eV of the Fermi level the density of states, per eV and atom and averaged over about 0.1 eV, is highest (2.73) at −0.80 eV. Within 1.5 eV of the Fermi level it is lowest (0.32) at the upper end of that range."]}, "run_times": {"this_property": ["Our DFT code, r²SCAN single point with density of states (12 atoms, 648 k-points, 3,584-point k-mesh for the density of states): 85 s on 16 vCPUs (AMD EPYC)."]}}